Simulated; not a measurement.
{"formula": "S", "space_group": "Cc", "property": "refractive index and optical absorption", "method": {"name": "r²SCAN+rVV10 by independent particles, moved to HSE06's gap, without excitons, local fields, phonons or spin–orbit coupling", "program": "dft", "known_error": "In our tests on 54 crystals with direct gaps over 1.2 eV, it missed the refractive index measured below the gap by 3% on average, while Abbe numbers were about a quarter too high, and absorption near the edge was often only half the measured."}, "notes": ["Local fields would lower the index and the absorption most for light polarised perpendicular to its chains.", "The onsets share the error of HSE06's gap. In our tests on 150 semiconductors to which it gave 1 to 4 eV, HSE06 missed the measured gap by 0.3 eV on average, and was up to about 1 eV too narrow in ionic ones.", "The remaining notes are on the crystal's structure and ground state.", "Another structure of this formula, a measured one (COD 9011362) in space group Fddd, made of separate S₈ molecules, lies 84 meV per atom below the crystal.", "The gap in r²SCAN+rVV10 is typically 20 to 30% too narrow, by our tests."], "values": {"refractive_index_at_long_wavelengths": 2.14, "electronic_permittivity": 4.58, "refractive_index_at_589_nm": 2.28, "refractive_index_at_589_nm_by_polarisation": {"along b": 2.09, "at 5° from a": 2.22, "nearly perpendicular to the ab plane": 2.5}, "birefringence_at_long_wavelengths": 0.317, "birefringence_at_589_nm": 0.409, "abbe_number": 10, "onset_of_direct_absorption_at_1_per_μm_eV": 3.26, "onset_above_band_gap_eV": 0.35, "onset_of_direct_absorption_at_10_per_μm_eV": 3.37, "direct_absorption_at_589_nm_per_μm": 0, "efficiency_of_an_ideal_solar_cell_0.5_μm_thick_by_direct_absorption_percent": 2.2}, "measured": ["Measured on S (Fddd): refractive index 2.038 (native sulphur).", "Measured on S (amorphous): refractive index 1.998 (at 589 nm, 298 K).", "Measured on S (orthorhombic, Fddd): refractive index 2.04 (at 589 nm, anisotropic crystal).", "Measured on S (α, orthorhombic, Fddd): size of the birefringence 0.287 (single crystal, at 589 nm)."], "structure": {"cell": {"a": 7.655, "b": 14.708, "c": 5.772, "beta": 113.18}, "sites": [["S", "4a", 0, 0.0422, 0], ["S", "4a", 0.1168, 0.3323, 0.4725], ["S", "4a", 0.2106, 0.2004, 0.5088], ["S", "4a", 0.3294, 0.1707, 0.8895], ["S", "4a", 0.3532, 0.4411, 0.1334]], "relaxed_in": "r²SCAN+rVV10", "starting_structure": "a calculated one from the Open Quantum Materials Database"}, "ground_state": {"method": "r²SCAN+rVV10", "program": "dft", "energy_above_hull_meV_per_atom": 84, "magnetic_order": "none"}, "notes_on_the_results": {"notes": ["Every transition is moved up by 0.80 eV, which makes the least direct gap 3.26 eV, as in HSE06. The band gap in HSE06 is 2.91 eV, and without phonons nothing is absorbed between the two.", "The transition across r²SCAN+rVV10's least direct gap, at Γ, is weak: its Kane energy 2|p|²/m is 0.67 eV, as a mean over polarisations. The first transition at that point whose mean Kane energy is 1 eV or more lies 0.30 eV higher.", "Some polarisation reaches 1 per μm at 3.26 eV, and at 3.35 eV all of them do, a spread of 0.09 eV. The first polarisation lies nearly perpendicular to the ab plane and the last along b, 90° apart.", "Up to 10 eV, the mean ε₂, smoothed by 0.1 eV, has peaks of 4.7 at 3.6 eV, 4.3 at 4.2 eV, 4.5 at 5.7 eV and 6.1 at 9.7 eV.", "Sunlight (AM1.5G) offers 2.4 mA/cm² above the band gap of 2.91 eV, of which a film 500 nm thick on a mirror, with no reflection at its front, absorbs 0.9 by direct transitions. With only the radiative loss of a perfect absorber with that gap, a film's efficiency would be 2.2%. With so indirect a gap a real film also absorbs with a phonon's help, as silicon does, and could be far more efficient."]}, "run_times": {"this_property": ["HSE06 single point with band energies (10 atoms, 36 k-points, bands at 6 k-points): 14 s on 16 vCPUs (AMD EPYC).", "r²SCAN+rVV10 single point with independent-particle optics (10 atoms, 63 k-points, 83 bands, k·p interpolation between the k-points): 46 s on 4 vCPUs (Intel Xeon).", "r²SCAN+rVV10 single point with independent-particle optics (10 atoms, 63 k-points, 1 k-point for the optics, 20 empty bands): 47 s on 4 vCPUs (Intel Xeon).", "Together these used 9.9 vCPU-minutes."]}}